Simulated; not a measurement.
{"formula": "ZrSe3", "space_group": "P2_1/m", "property": "relaxed structure and ground state", "method": {"name": "BEEF-vdW", "program": "VASP 6.6.1", "in_general": "The crystal is relaxed with density functional theory in VASP, a plane-wave PAW code, using BEEF-vdW, a nonlocal van der Waals functional that was trained on molecules, solids and surfaces, with spin. DFT starts from a learned potential's guess (PET-MAD or PET-OMat) where that lies near the starting structure, and from the starting structure too where the guess goes far. A few collinear magnetic orders are tried wherever a moment survives, and the relaxation keeps the starting symmetry unless such an order lowers it. All this is at 0 K, for perfectly ordered crystals, without zero-point energy, spin–orbit coupling or a Hubbard U. VASP gives the energies, forces and stresses, and our own optimiser moves the atoms and the cell, with the stress corrected for the finite cutoff."}, "structure": {"cell": {"a": 5.554, "b": 3.79, "c": 9.983, "beta": 96.97}, "sites": [["Zr", "2e", 0.2176, 0.25, 0.3502], ["Se", "2e", 0.034, 0.25, 0.8141], ["Se", "2e", 0.607, 0.25, 0.8169], ["Se", "2e", 0.7384, 0.25, 0.4479]], "relaxed_in": "BEEF-vdW", "starting_structure": "a measured one from the Crystallography Open Database", "before_relaxation": {"space_group": "P2_1/m", "cell": {"a": 5.41, "b": 3.77, "c": 9.45, "beta": 97.5}, "sites": [["Zr", "2e", 0.215, 0.25, 0.343], ["Se", "2e", 0.045, 0.25, 0.825], ["Se", "2e", 0.612, 0.25, 0.831], ["Se", "2e", 0.736, 0.25, 0.447]]}}, "values": {"volume_Å3_per_atom": 26.07, "density_g_per_cm3": 5.23, "formation_energy_eV_per_atom": -1.05, "band_gap_eV": 0.58, "least_direct_gap_eV": 0.76, "magnetic_order": "none"}, "measured": ["Measured at an unlisted temperature: a = 5.410 Å, b = 3.770 Å, c = 9.450 Å and β = 97.50° (Naturwissenschaften 45, 416, 1958; COD 1538873). The relaxed volume is 9.2% larger. In the measured cell, the relaxed fractional coordinates put every atom within 0.14 Å of its measured place."], "notes_on_the_results": {"notes": ["Relaxed ZrSe₃: space group P2_1/m, 8 atoms in the primitive cell, 26.07 Å³ per atom, 5.23 g/cm³", "Neighbours: Zr has 8 Se at 2.76 to 2.94 Å. Se1 has 1 Se at 2.37 Å and 2 Zr at 2.77 Å. Se2 has 1 Se at 2.37 Å and 2 Zr at 2.78 Å. Se3 has 4 Zr (2 at 2.76 and 2 at 2.94 Å). The shortest Zr–Zr distance is 3.79 Å.", "The strongest bonds, judged by their lengths, form layers, and the shortest contact between those is Se–Se at 4.22 Å.", "Formation energy: −1.050 eV per atom, from hcp Zr (space group P6_3/mmc) and trigonal Se (space group P3_121).", "Magnetism: no moments survive from a start with parallel spins.", "Band gap (BEEF-vdW): 0.58 eV, indirect, from Γ to the zone-boundary point k = (0.5, 0, 0). The least direct gap is 0.76 eV, at the zone-boundary point k = (0, 0, 0.5). Here k is in the reciprocal axes of the conventional cell."]}, "run_times": {"this_calculation": ["VASP, BEEF-vdW single point, 2 runs (8 atoms): 36 s (24 k-points, spin-polarised, light settings) and 78 s (128 k-points) on 16 vCPUs (Intel Xeon).", "The learned potential PET-OMat, finite-difference Hessian to precondition DFT's relaxation, 2 runs (8 atoms): 11 to 15 s each on 4 vCPUs (AMD EPYC).", "VASP, BEEF-vdW relaxation, 2 runs (8 atoms): 4.4 min (48 k-points, 7 steps) and 8.1 min (120 k-points, 6 steps) on 16 vCPUs.", "VASP, BEEF-vdW single point with band energies (8 atoms, 120 k-points, bands at 227 k-points): 3.8 min on 16 vCPUs (AMD EPYC).", "Together these used 4.9 vCPU-hours."]}}